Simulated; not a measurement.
{"formula": "CoO", "space_group": "P6_3mc", "property": "band gap", "method": {"name": "HSE06, without phonons or spin–orbit coupling", "program": "dft", "known_error": "In our tests on 44 magnetic insulators of 3d metals, HSE06 missed the measured gap, mostly an edge of absorption, by 0.7 eV on average, and was usually too wide."}, "notes": ["Whether the gap is direct is judged in the zone of the magnetic cell, which is 4 times as large as the crystal's primitive cell and folds its bands.", "The remaining notes are on the crystal's structure and ground state.", "A non-collinear magnetic order, of which none was calculated, may be lower.", "r²SCAN+U can choose the wrong magnetic order, or give one to a crystal that really has none."], "caution": "The crystal's structure or ground state is in some doubt; see the notes after the results.", "values": {"band_gap_eV": 2.22, "gap_type": "direct", "least_direct_gap_eV": 2.22, "sizes_of_the_largest_moments_within_atomic_spheres_μB": {"Co": 2.48}}, "measured": ["Measured on CoO (NaCl type, Fm-3m): ordered moment 3.8 μB (for Co, extrapolated to 0 K).", "Measured on CoO (Fm-3m): ordered moment 3.8 μB (for Co, bulk)."], "structure": {"cell": {"a": 3.246, "c": 5.233}, "sites": [["Co", "2b", "1/3", "2/3", 0], ["O", "2b", "1/3", "2/3", 0.3799]], "relaxed_in": "r²SCAN+U (U = 2.3 eV on Co)", "starting_structure": "a calculated one from the Materials Project"}, "ground_state": {"method": "r²SCAN+U", "program": "dft", "energy_above_hull_meV_per_atom": 0, "band_gap_eV": 1.33, "magnetic_order": "antiferromagnetic"}, "notes_on_the_results": {"notes": ["The remaining notes are on the crystal's structure and ground state.", "The lowest calculated mixture of competing phases rests on the fitted energy of Co, with which that metal's compounds are usually off by 0.1 eV for each of its atoms, and seldom by over 0.3. Alloys and other metal-rich compounds of Co are left out in r²SCAN+U, and one of them might lower the mixture."]}, "run_times": {"this_property": ["HSE06 single point (16 atoms, 32 k-points, spin-polarised): 28 s on 16 vCPUs (AMD EPYC)."]}}